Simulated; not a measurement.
{"formula": "CuMg2Cl6", "space_group": "C2/m", "property": "a calculation that gave no result", "of": {"calculation": "magnetocrystalline anisotropy", "settings": {"functional": "r2SCAN", "self-consistent": false}}, "method": {"name": "magnetocrystalline anisotropy, for the crystal as relaxed in r²SCAN+U+rVV10 (U = 3 eV on Cu)", "program": "dft"}, "notes": ["The remaining notes are on the crystal's structure and ground state.", "In our tests on five chlorides and bromides, the gap in r²SCAN with a U was up to 1.5 eV too narrow.", "r²SCAN+U+rVV10 can choose the wrong magnetic order, or give one to a crystal that really has none."], "caution": "The crystal's structure or ground state is in some doubt; see the notes after the results.", "structure": {"cell": {"a": 13.17, "b": 3.638, "c": 8.42, "beta": 106.05}, "sites": [["Cu", "2a", 0, 0, 0], ["Mg", "4i", 0.3284, 0, 0.6774], ["Cl", "4i", 0.0328, 0, 0.283], ["Cl", "4i", 0.3066, 0, 0.3734], ["Cl", "4i", 0.365, 0, 0.9744]], "relaxed_in": "r²SCAN+U+rVV10 (U = 3 eV on Cu)", "starting_structure": "a calculated one from the Alexandria database"}, "ground_state": {"method": "r²SCAN+U+rVV10", "program": "dft", "energy_above_hull_meV_per_atom": 27, "magnetic_order": "antiferromagnetic", "kind_of_order_is_decided_in_this_method": false}, "notes_on_the_results": {"notes": ["The anisotropy is not settled, since second variation couldn't be solved, and self-consistent runs alone aren't made for an order of so low a symmetry. The finest k-mesh has 48 points, with a smearing of 0.05 eV.", "The remaining notes are on the crystal's structure and ground state.", "Started from a learned potential's guess instead, DFT relaxes the crystal into another form, with space group P-1 and 21.76 Å³ per atom, which is 12 meV per atom lower, and which the energy above the hull doesn't count.", "The magnetic order is undecided, since the lowest states are too close to rank with confidence."]}, "run_times": {"this_calculation": ["r²SCAN single point with force-theorem magnetic anisotropy, stopped by an error (18 atoms, 48 k-points, spin-polarised): 32 s on 16 vCPUs (AMD EPYC).", "r²SCAN single point (18 atoms, 48 k-points, spin-polarised): 19 s on 16 vCPUs (AMD EPYC).", "pymatgen, Ewald sums of magnetic dipoles: 1 s on 4 vCPUs (AMD EPYC).", "Together these used 14 vCPU-minutes."]}}